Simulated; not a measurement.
{"material": "amorphous HfAl₂O₅", "defect": "interstitial Na", "method": "These results are calculated by density functional theory, in the hybrid HSE06 unless a key names another functional. The film is modelled by 6 periodic cells, with no surface, which were chosen from 8 for a low energy and a wide gap. First the learned potential PET-MAD-S 1.6 quenched them from the melt at about 70 K/ps, with springs to keep hot anions from pairing. r²SCAN then aged each by keeping whichever of over 100 local disturbances lowered it, and r²SCAN+rVV10 relaxed it to zero stress. Plain r²SCAN then relaxed its atoms once more. Each site is a random hollow of a cell. The film only relaxes about the defect, and isn't melted or annealed with it, so an impurity that was there during growth may be bonded otherwise. The search can move the defect by a bond or more, and to another place at each charge. Our plane-wave PAW DFT code relaxed each charge at fixed volume and spin, first in r²SCAN (500 eV) from distorted starts and from the neighbouring charges' structures, and then in HSE06 (450 eV) from the best of those, at the k-point (¼, ¼, ¼), with Γ too for the band edges. Spin–orbit coupling and zero-point motion are left out. Charged cells have Kumagai and Oba's correction, and vertical levels that of Gake et al., both in our own code, with the film's dielectric constants from perturbation theory in r²SCAN, at Γ in one to three of its cells.", "known_error": "In our tests, mostly on vacancies, H and main-group guests in oxides and nitrides, a site's thermodynamic level in HSE06 moved by 0.05 eV in VASP at the same structures (root mean square), by 0.2 in a cell four times as large, and by 0.2 with 60% more starts, which moved a mean of six sites by 0.1. Most hardly moved, and a few by 1 eV or more. Those starts moved HSE06's vertical levels by 0.4 eV, and formation energies in both HSE06 and r²SCAN by 0.2, apart from two sites in Si₃N₄. Where we compared them, HSE06's gaps of such cells lay from about 1.5 eV under measured ones (SiO₂ and AlN) to about 1 over (Nb₂O₅), so whether a level near an edge is in a real film's gap isn't settled.", "check_against_measurements": "In HSE06, eleven vertical levels in amorphous oxides were 0.9 eV from measured absorption, photoemission and detrapping energies (root mean square), which misses our bar of 0.6, though an absorption also has the attraction that these leave out. The error in a change was 1.2 eV, against 2.1 for predicting none. HSE06's thermodynamic levels in two silicate glasses failed against redox potentials in melts: under 80% of pairs were in order, and changes were worse than predicting none. A melt compensates each charge and these cells don't, and the errors follow the defect's charge, by about 1 eV for each unit.", "definitions": "A level is the Fermi level at which two relaxed charges are equal in energy, whatever barrier lies between them. A vertical level keeps the atoms of its first charge, and has no attraction between electron and hole. Each method's edges are its own highest filled and lowest empty levels of the same cell with nothing added. They can be tail states, and they and the film's own traps can lie on the miscoordinated atoms that a fast quench leaves. U is the level at which a charge gains an electron less that at which it loses one. It is given only at sites where every carrier is on or beside the defect, and the spin on the Na changes in both steps with no bond between anions made or broken, so its mean needn't be the difference of the mean levels. A carrier counts as spread if under about half of it lies in a sphere of 15 atoms' volume. So small a cell can't hold a shallow, hydrogen-like state. A state with no unpaired electron is spin-restricted. Each method has its own state of each charge, which is the lowest that it found, except that one with a spread carrier has to be 0.7 eV lower to count, and one with a carrier trapped elsewhere 0.5 eV. Charges that weren't tried can be lower, as the film itself can trap further carriers. A bond is any contact within 0.45 Å of the covalent radii's sum that no third atom bridges at over 80°. Formation energies have the Fermi level at the method's own valence edge, and exchange atoms with bcc Na. They leave out what the glass itself gained, where undoing the defect shows a gain. If the Na held all the change, its formal valence would be the charge. An atom's spin or share is that in its Voronoi cell.", "charges_tried": ["+1", "0"], "site": "6 of 6", "place_angstrom": [10.48, 3.72, 7.94], "the_host_cells_atoms_by_number_of_bonds_in_r2scan": {"Al": {"4": 12, "5": 16}, "Hf": {"5": 1, "6": 6, "7": 6, "8": 1}, "O": {"2": 1, "3": 59, "4": 10}}, "structure_before_relaxing_made_from_the_r2scan_host": {"lattice_angstrom": [[10.791, 0.1, -0.042], [0.098, 10.955, 0.252], [-0.041, 0.252, 10.757]], "positions_angstrom": {"Al1": [6.26, 1.24, 0.0], "Al2": [2.2, 8.17, 2.0], "Al3": [8.25, 2.68, 8.55], "Al4": [1.73, 4.39, 8.65], "Al5": [5.03, 7.85, 1.93], "Al6": [6.22, 3.87, 6.17], "Al7": [8.32, 8.06, 10.44], "Al8": [5.21, 2.36, 2.54], "Al9": [2.79, 6.66, 9.93], "Al10": [5.79, 10.55, 2.61], "Al11": [7.37, 8.32, 4.0], "Al12": [9.44, 3.88, 0.47], "Al13": [7.8, 1.38, 5.52], "Al14": [8.97, 5.98, 2.09], "Al15": [10.79, 7.15, 8.44], "Al16": [3.87, 10.4, 11.01], "Al17": [1.21, 5.73, 1.28], "Al18": [8.58, 11.52, 2.58], "Al19": [5.78, 8.23, 9.68], "Al20": [8.44, 5.61, 4.8], "Al21": [10.71, 4.69, 6.47], "Al22": [3.26, 4.06, 3.18], "Al23": [4.01, 8.1, 4.74], "Al24": [6.09, 8.08, 6.47], "Al25": [4.8, 5.66, 8.22], "Al26": [1.66, 9.48, 9.8], "Al27": [0.92, 7.46, 5.62], "Al28": [5.47, 5.59, 3.84], "Hf29": [10.23, 8.89, 2.64], "Hf30": [9.37, 9.44, 5.95], "Hf31": [7.17, 10.64, 8.34], "Hf32": [10.33, 0.57, 7.71], "Hf33": [10.05, 2.88, 3.55], "Hf34": [2.32, 0.38, 2.7], "Hf35": [3.43, 1.25, 8.37], "Hf36": [2.83, 5.14, 5.9], "Hf37": [5.97, 4.76, 0.58], "Hf38": [10.67, 1.09, 0.13], "Hf39": [4.91, 0.54, 5.57], "Hf40": [1.71, 1.91, 5.59], "Hf41": [2.41, 3.09, 0.57], "Hf42": [7.77, 5.65, 8.47], "O43": [0.86, 5.72, 5.5], "O44": [2.72, 6.77, 0.94], "O45": [7.21, 1.45, 9.35], "O46": [5.57, 7.2, 4.8], "O47": [9.09, 5.53, 6.43], "O48": [10.81, 8.14, 6.98], "O49": [5.6, 0.9, 3.52], "O50": [2.68, 7.49, 5.71], "O51": [5.9, 4.79, 9.34], "O52": [7.29, 10.73, 6.12], "O53": [8.58, 4.13, 9.64], "O54": [1.34, 9.62, 2.91], "O55": [8.56, 1.6, 7.09], "O56": [5.67, 6.25, 2.12], "O57": [6.11, 2.66, 1.03], "O58": [10.48, 11.08, 5.95], "O59": [9.45, 4.78, 3.56], "O60": [13.15, 9.38, 0.61], "O61": [-0.23, 8.3, 4.61], "O62": [5.24, 0.49, 7.6], "O63": [3.12, 10.33, 9.27], "O64": [6.23, 6.52, 7.42], "O65": [3.43, 2.3, 2.33], "O66": [1.74, 5.21, 10.32], "O67": [4.63, 0.95, 10.21], "O68": [6.18, 8.89, 2.85], "O69": [10.48, 3.11, 5.49], "O70": [4.88, 9.38, 5.66], "O71": [2.99, 0.43, 4.6], "O72": [7.94, 4.74, 1.31], "O73": [0.72, 7.22, 2.28], "O74": [6.04, 8.93, 8.05], "O75": [3.65, 8.19, 3.02], "O76": [0.9, 1.64, 3.52], "O77": [6.84, 4.92, 4.86], "O78": [8.54, 1.55, 3.9], "O79": [2.66, 2.94, 9.29], "O80": [6.27, 2.23, 5.59], "O81": [9.27, 2.2, 1.54], "O82": [0.21, 5.32, 8.19], "O83": [8.55, 9.76, 3.69], "O84": [9.18, 7.19, 9.13], "O85": [7.08, 11.22, 1.61], "O86": [5.12, 3.91, 3.25], "O87": [10.29, 5.37, 1.04], "O88": [3.62, 1.88, 6.47], "O89": [7.38, 3.86, 7.48], "O90": [9.89, 10.69, 1.68], "O91": [5.02, 8.71, 0.38], "O92": [1.57, 3.71, 6.96], "O93": [3.66, 5.63, 4.08], "O94": [1.4, 7.78, 9.37], "O95": [8.26, 6.88, 3.54], "O96": [2.59, 3.49, 4.71], "O97": [9.1, 9.95, 7.92], "O98": [0.3, 10.55, 9.79], "O99": [7.71, 8.2, 5.74], "O100": [4.42, 7.06, 9.39], "O101": [9.05, 7.74, 1.29], "O102": [0.27, 3.23, 10.95], "O103": [1.8, 1.01, 0.75], "O104": [1.81, 4.34, 2.19], "O105": [6.94, 6.92, 10.24], "O106": [2.96, 5.63, 8.12], "O107": [7.37, 9.47, 10.03], "O108": [9.83, 1.94, 9.12], "O109": [1.49, 0.99, 7.46], "O110": [4.17, 10.64, 2.01], "O111": [4.07, 4.28, 0.65], "O112": [4.7, 4.6, 6.67], "Na113": [10.48, 3.72, 7.94]}}, "gap_in_hse06_ev": 5.51, "gap_in_r2scan_ev": 4.44, "levels": [{"charges": "+1/0", "above_valence_edge_in_hse06_ev": 4.76, "below_conduction_edge_in_hse06_ev": 0.75, "above_valence_edge_in_r2scan_ev": 3.95, "notes_on_hse06": ["Here a carrier lies mainly on the film's atoms beyond the defect's first neighbours at charge 0, in a trap that the film has anyway or that the defect made."]}], "states_in_hse06": [{"charge": "+1", "unpaired_electrons": 0, "lowest_of_the_charges_tried_at_fermi_levels": "below 4.76 eV", "formation_energy_in_r2scan_ev": -1.86, "correction_included_in_hse06_ev": 0.24, "bonds_of_the_added_Na": "O at 2.11, O at 2.18, O at 2.24, O at 2.41, O at 2.50, O at 2.75 Å", "unpaired_electrons_tried_in_either_method": [0], "starts": {"HSE06": 1, "r²SCAN": 7}, "largest_force_ev_per_angstrom": 0.026, "relaxed_positions_of_atoms_that_moved_over_0.15_angstrom": {"Al3": [8.11, 2.63, 8.55], "Al4": [1.97, 4.57, 8.56], "Al21": [10.78, 4.81, 6.36], "O45": [7.03, 1.43, 9.28], "O100": [4.48, 6.97, 9.52], "O106": [3.06, 5.79, 7.99], "O108": [9.58, 1.69, 9.27], "O109": [1.36, 1.15, 7.53], "Na113": [10.76, 3.32, 8.65]}}, {"charge": "0", "unpaired_electrons": 1, "carriers": "some trapped elsewhere in the film", "lowest_of_the_charges_tried_at_fermi_levels": "above 4.76 eV", "formation_energy_in_r2scan_ev": 2.09, "bonds_of_the_added_Na": "O at 2.09, O at 2.21, O at 2.28, O at 2.46, O at 2.51, O at 2.64, O at 2.65 Å", "atoms_with_most_spin": [{"atom": "Hf33", "spin": 0.42, "from_the_added_atom_angstrom": 4.9, "bonds": "O at 1.98, O at 2.03, O at 2.06, O at 2.07, O at 2.59 Å"}, {"atom": "Al13", "spin": 0.21, "from_the_added_atom_angstrom": 4.8, "bonds": "O at 1.79, O at 1.80, O at 1.82, O at 1.83 Å"}], "other_minima": [{"uncorrected_energy_over_this_in_hse06_ev": 0.51, "unpaired_electrons": 1}], "unpaired_electrons_tried_in_either_method": [1], "starts": {"HSE06": 2, "r²SCAN": 14}, "largest_force_ev_per_angstrom": 0.029, "relaxed_positions_of_atoms_that_moved_over_0.15_angstrom": {"Al1": [6.11, 1.27, -0.02], "Al4": [1.99, 4.59, 8.6], "Al11": [7.29, 8.18, 4.04], "Al18": [8.47, 11.68, 2.3], "Al21": [10.83, 4.83, 6.39], "Hf32": [10.21, 0.45, 7.67], "Hf33": [9.85, 2.72, 3.84], "O43": [0.97, 5.8, 5.43], "O45": [7.02, 1.46, 9.33], "O53": [8.71, 4.09, 9.55], "O55": [8.44, 1.49, 7.17], "O58": [10.22, 11.12, 5.9], "O59": [9.41, 4.63, 3.57], "O67": [4.47, 1.03, 10.23], "O69": [10.65, 3.18, 5.66], "O76": [0.84, 1.62, 3.67], "O78": [8.34, 1.32, 3.69], "O81": [9.23, 2.17, 1.39], "O83": [8.56, 9.47, 3.8], "O85": [6.95, 11.19, 1.51], "O92": [1.75, 3.84, 6.96], "O100": [4.54, 6.99, 9.56], "O106": [3.1, 5.81, 8.07], "O108": [9.62, 1.7, 9.21], "O109": [1.34, 1.12, 7.48], "Na113": [10.87, 3.24, 8.58]}}]}